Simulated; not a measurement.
{"formula": "TiBr4", "space_group": "P2_1/c", "property": "Bader charges", "method": {"name": "r²SCAN+rVV10, with Bader's analysis of the density", "program": "our DFT code", "known_error": "In our tests on over 100 crystals, our DFT code's and VASP's mean charges of an element differed by 0.01 e in the median, and by about 0.3 e at most, in perchlorates, where our DFT code's match a calculation with all the electrons."}, "notes": ["A Bader charge is not an oxidation state: in a salt it's usually smaller, and in an alloy it also counts how the atoms share the space.", "Our own script averages the atoms' charges, and gives any maximum of the density on a bond between two like atoms of a non-metal or metalloid to those atoms.", "The remaining notes are on the crystal's structure and ground state.", "In a crystal of molecules, the gap in r²SCAN+rVV10 was typically 35 to 45% narrower than by G₀W₀ in our tests."], "values": {"mean_charges_e": {"Ti": 1.86, "Br": -0.46}, "mean_basin_volumes_Å3": {"Ti": 10.4, "Br": 39.8}}, "structure": {"cell": {"a": 10.121, "b": 6.773, "c": 10.134, "beta": 101.79}, "sites": [["Ti", "4e", 0.2499, 0.0789, 0.3694], ["Br", "4e", 0.066, 0.0774, 0.1899], ["Br", "4e", 0.1906, 0.5827, 0.0508], ["Br", "4e", 0.3116, 0.0972, 0.9276], ["Br", "4e", 0.4279, 0.5849, 0.8043]], "relaxed_in": "r²SCAN+rVV10", "starting_structure": "a calculated one from the Materials Project"}, "ground_state": {"method": "r²SCAN+rVV10", "program": "our DFT code", "energy_above_hull_meV_per_atom": 0, "magnetic_order": "none"}, "run_times": {"this_property": ["Our DFT code, r²SCAN+rVV10 single point with Bader charges (20 atoms, 54 k-points): 21 s on 16 vCPUs (AMD EPYC)."]}}